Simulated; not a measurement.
{"formula": "YNi2Al", "space_group": "P6_3/mmc", "property": "electric field gradients and quadrupole couplings", "method": {"name": "r²SCAN", "program": "our DFT code", "known_error": "In our tests on 74 crystals, 83 quadrupole couplings of various elements lay typically 10% from the measured ones, and within 25% four times in five, though small ones can be far off."}, "notes": ["The gradients are for atoms at rest. Vzz is the tensor's principal value of largest size. A coupling is the size of eQVzz/h, for the isotope's tabulated quadrupole moment Q (Stone, IAEA, INDC(NDS)-0833, 2021).", "The gradient at Ni is less sure than the known error says. In our repeats of gradients over 0.3 × 10²¹ V/m² that passed our other checks, our DFT code's and VASP's sizes differed by over a quarter at 17 of 48 sites of Ni and 12 of 44 of Ir, against 4% of all others."], "caution": "Some of these results are doubtful; see the notes after them.", "structure": {"cell": {"a": 4.116, "c": 9.003}, "sites": [["Y", "2c", "1/3", "2/3", 0.25], ["Ni", "4f", "1/3", "2/3", 0.5576], ["Al", "2a", 0, 0, 0]], "relaxed_in": "r²SCAN", "starting_structure": "a calculated one from the Alexandria database"}, "values": {"sites": {"Y": {"Vzz_1e21_V_per_m2": -7.77, "asymmetry": 0.0}, "Ni": {"Vzz_1e21_V_per_m2": 2.87, "asymmetry": 0.0, "isotope": "61Ni", "quadrupole_coupling_size_MHz": 11.3, "highest_NQR_line_MHz": 5.63}, "Al": {"Vzz_1e21_V_per_m2": 3.94, "asymmetry": 0.0, "Vzz_axis": "along c", "isotope": "27Al", "quadrupole_coupling_size_MHz": 14.0, "highest_NQR_line_MHz": 4.19}}}, "ground_state": {"method": "r²SCAN", "program": "our DFT code", "energy_above_hull_meV_per_atom": 5, "magnetic_order": "none"}, "notes_on_the_results": {"notes": ["By Löwdin's projections, Al's p orbital along the axis of Vzz holds 0.79 electrons, and the two across it 0.92 each on average. These counts move charge from anions to cations, so they compare only between sites with like neighbours, and to about 0.03 electron. In our tests an imbalance of under 0.2 electron followed the gradient poorly.", "At Y and Ni, a coarser mesh of k-points may change the gradient by up to a quarter, or by 0.04 × 10²¹ V/m² where it is small."]}, "run_times": {"this_property": ["Our DFT code, r²SCAN single point with electric field gradients (8 atoms, 3,600 k-points): 11 s on 16 vCPUs (AMD EPYC).", "Our DFT code, r²SCAN single point with electric field gradients (8 atoms, 1,792 k-points): 23 s on 4 vCPUs (AMD EPYC).", "Our DFT code, r²SCAN single point (8 atoms, 864 k-points): 19 s on 4 vCPUs (AMD EPYC).", "Together these used 5.7 vCPU-minutes."]}}